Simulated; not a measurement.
{"formula": "Ta4FeP", "space_group": "P4/mcc", "property": "electric field gradients and quadrupole couplings", "method": {"name": "r²SCAN", "program": "dft", "known_error": "In our tests on 74 crystals, none a known magnet or with a U, 83 quadrupole couplings lay typically 10% from the measured ones, but small ones can be far off, and in four salts with nearly degenerate d orbitals Fe's Mössbauer splittings were mostly 1.6 to 3 times too large."}, "notes": ["The gradients are for atoms at rest. Vzz is the tensor's principal value of largest size. A coupling is the size of eQVzz/h, for the isotope's tabulated quadrupole moment Q (Stone, IAEA, INDC(NDS)-0833, 2021).", "Spin–orbit coupling is left out, which can move the gradients at and beside Ta. In our tests it moved some heavy elements' by next to nothing, and Bi's in Bi₂Se₃ by over half.", "The gradients are those of the magnetic state, whose order, uneven filling of the orbitals or slight distortion can give a site a gradient or an asymmetry that the structure's symmetry forbids. Where it makes a site's atoms differ, the largest is given. An NQR line leaves out the hyperfine field of that order, which would split it.", "The remaining notes are on the crystal's structure and ground state.", "A real form can lie above another if it is made at high pressure or temperature. DFT can also misrank two forms, as r²SCAN puts rutile above anatase, and hcp Co above bcc.", "r²SCAN puts the magnetic metals Cr, Fe and Co too low in energy beside many of their compounds, so one that has been made can seem unstable, most of all where that element is among its competing phases.", "r²SCAN can give a metal moments that are too large, or that the real one lacks, and can choose the wrong order."], "caution": "Some of these results are doubtful; see the notes after them.", "values": {"sites": {"Ta": {"Vzz_1e21_V_per_m2": 14.3, "asymmetry": 0.69, "Vzz_axis": "at right angles to c", "isotope": "181Ta", "quadrupole_coupling_size_MHz": 1099, "highest_NQR_line_MHz": 224}, "Fe": {"Vzz_1e21_V_per_m2": 2.3, "asymmetry": 0.0}, "P": {"Vzz_1e21_V_per_m2": 6.82, "asymmetry": 0.0}}}, "structure": {"cell": {"a": 6.153, "c": 4.949}, "sites": [["Ta", "8m", 0.159, 0.3335, 0], ["Fe", "2a", 0, 0, 0.25], ["P", "2c", 0.5, 0.5, 0.25]], "relaxed_in": "r²SCAN", "starting_structure": "a calculated one from the Materials Project"}, "ground_state": {"method": "r²SCAN", "program": "dft", "energy_above_hull_meV_per_atom": 148, "magnetic_order": "antiferromagnetic", "kind_of_order_is_decided_in_this_method": false}, "notes_on_the_results": {"notes": ["By Löwdin's projections, Ta's d orbitals hold 4.14 electrons, and dxy + dx²−y² − (dxz + dyz)/2 − dz² is +0.06, with z along the axis of Vzz. These counts move charge from anions to cations, so they compare only between sites with like neighbours, and to about 0.03 electron. A positive imbalance makes Vzz more positive, but uneven p orbitals, which aren't counted, often outweigh it.", "At Fe and P, a coarser mesh of k-points may change the gradient by up to a quarter, or by 0.04 × 10²¹ V/m² where it is small.", "The remaining notes are on the crystal's structure and ground state.", "The crystal lies 148 meV per atom above another structure of this formula, one from our own calculations in space group P4/nbm.", "The magnetic order is undecided, since the lowest states are too close to rank with confidence."]}, "run_times": {"this_property": ["r²SCAN single point with electric field gradients, 2 runs (24 atoms, spin-polarised): 34 s (250 k-points) and 57 s (504 k-points) on 16 vCPUs (AMD EPYC).", "r²SCAN single point (24 atoms, 250 k-points, spin-polarised): 50 s on 16 vCPUs (AMD EPYC).", "Together these used 38 vCPU-minutes."]}}